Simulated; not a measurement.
{"formula": "AgNbCl6", "space_group": "C2/m", "property": "refractive index and optical absorption", "method": {"name": "r²SCAN+rVV10 by independent particles, moved to HSE06's gap, without excitons, local fields, phonons or spin–orbit coupling", "program": "dft", "known_error": "In our tests on 54 crystals with direct gaps over 1.2 eV, it missed the refractive index measured below the gap by 3% on average, while Abbe numbers were about a quarter too high, and absorption near the edge was often only half the measured."}, "notes": ["Local fields would lower the index and the absorption most for light polarised perpendicular to its layers. In our tests on four layered semiconductors, that index less the one within the layers was 0.2 to 0.6 too high, so a large birefringence may be half the real one, and a small one many times too small or of the wrong sign.", "The onsets share the error of HSE06's gap. In our tests on nine compounds of Cu with an early transition metal, HSE06 was usually too wide, by 0.3 eV on average, and in two such oxides of Ag it was within 0.25.", "Coordinates of k are in the reciprocal axes of the conventional cell.", "The remaining notes are on the crystal's structure and ground state.", "r²SCAN+rVV10 puts Cu's and Ag's filled d levels too high, so such a compound's gap is typically 1 to 2 eV too narrow, and can close."], "structure": {"cell": {"a": 6.42, "b": 10.507, "c": 6.156, "beta": 105.42}, "sites": [["Ag", "2a", 0, 0, 0], ["Nb", "2d", 0, 0.5, 0.5], ["Cl", "4i", 0.2397, 0, 0.7073], ["Cl", "8j", 0.1971, 0.3393, 0.7395]], "relaxed_in": "r²SCAN+rVV10", "starting_structure": "a calculated one from the Alexandria database"}, "values": {"refractive_index_at_long_wavelengths": 2.18, "electronic_permittivity": 4.76, "refractive_index_at_589_nm": 2.38, "refractive_index_at_589_nm_by_polarisation": {"along b": 2.25, "at 26° from a": 2.43, "at 41° from c": 2.46}, "birefringence_at_long_wavelengths": 0.154, "birefringence_at_589_nm": 0.207, "abbe_number": null, "onset_of_direct_absorption_at_1_per_μm_eV": 2.57, "onset_above_band_gap_eV": 0.35, "onset_of_direct_absorption_at_10_per_μm_eV": 2.77, "direct_absorption_at_589_nm_per_μm": 0, "efficiency_of_an_ideal_solar_cell_0.5_μm_thick_by_direct_absorption_percent": 10.9}, "ground_state": {"method": "r²SCAN+rVV10", "program": "dft", "energy_above_hull_meV_per_atom": 36, "magnetic_order": "none"}, "notes_on_the_results": {"notes": ["Every transition is moved up by 0.91 eV, which makes the least direct gap 2.22 eV, as in HSE06. That is also its band gap.", "The transition across r²SCAN+rVV10's least direct gap, at the zone-boundary point k = (0, 1, 0), is forbidden or nearly so: its Kane energy 2|p|²/m is under 0.01 eV. The first transition at that point whose mean Kane energy is 1 eV or more lies 1.90 eV higher.", "Direct absorption that is under 1 per μm, but can still matter in a thick piece, begins at the least direct gap of 2.22 eV.", "Some polarisation reaches 1 per μm at 2.45 eV, and at 2.79 eV all of them do, a spread of 0.34 eV. The first polarisation lies along b and the last at 24° from a, 90° apart.", "Up to 9 eV, the mean ε₂, smoothed by 0.1 eV, has peaks of 3.3 at 3.0 eV, 6.8 at 4.3 eV, 4.4 at 5.6 eV and 2.9 at 7.5 eV.", "The mean index rises by 0.2980 from 656 to 486 nm, for an Abbe number of 4.6, which doesn't count, since the crystal absorbs at or near those wavelengths.", "Sunlight (AM1.5G) offers 10.2 mA/cm² above the band gap of 2.22 eV, of which a film 500 nm thick on a mirror, with no reflection at its front, absorbs 6.2. With only the radiative loss of a perfect absorber with that gap, a film's efficiency would be 10.9%."]}, "run_times": {"this_property": ["HSE06 single point with band energies (8 atoms, 100 k-points, bands at 6 k-points): 22 s on 16 vCPUs (Intel Xeon).", "r²SCAN+rVV10 single point with independent-particle optics (8 atoms, 96 k-points, 48-point k-mesh for the optics, 79 bands, k·p interpolation between the k-points): 54 s on 4 vCPUs (Intel Xeon).", "r²SCAN+rVV10 single point with independent-particle optics (8 atoms, 96 k-points, 1 k-point for the optics, 18 empty bands): 32 s on 4 vCPUs (Intel Xeon).", "Together these used 12 vCPU-minutes."]}}